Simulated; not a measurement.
{"formula": "RbLiSbCl6", "space_group": "P312", "property": "electric field gradients and quadrupole couplings", "method": {"name": "r²SCAN+rVV10", "program": "dft", "known_error": "In our tests on 74 crystals, none a known magnet or with a U, 83 quadrupole couplings lay typically 10% from the measured ones, but small ones can be far off, and in four salts with nearly degenerate d orbitals Fe's Mössbauer splittings were mostly 1.6 to 3 times too large."}, "notes": ["The gradients are for atoms at rest. Vzz is the tensor's principal value of largest size. A coupling is the size of eQVzz/h, for the isotope's tabulated quadrupole moment Q (Stone, IAEA, INDC(NDS)-0833, 2021).", "Spin–orbit coupling is left out, which can move the gradients at and beside Sb. In our tests it moved some heavy elements' by next to nothing, and Bi's in Bi₂Se₃ by over half.", "The gradients are those of the magnetic state, whose order, uneven filling of the orbitals or slight distortion can give a site a gradient or an asymmetry that the structure's symmetry forbids. Where it makes a site's atoms differ, the largest is given. An NQR line leaves out the hyperfine field of that order, which would split it.", "The remaining notes are on the crystal's structure and ground state.", "r²SCAN+rVV10 can choose the wrong magnetic order, or give one to a crystal that really has none."], "caution": "The crystal's structure or ground state is in some doubt; see the notes after the results.", "structure": {"cell": {"a": 6.543, "c": 7.237}, "sites": [["Rb", "1a", 0, 0, 0], ["Li", "1d", "1/3", "2/3", 0.5], ["Sb", "1f", "2/3", "1/3", 0.5], ["Cl", "6l", 0.369, 0.0027, 0.7007]], "relaxed_in": "r²SCAN+rVV10", "starting_structure": "a calculated one from the Alexandria database"}, "values": {"sites": {"Rb": {"Vzz_1e21_V_per_m2": -2.91, "asymmetry": 0.0, "isotope": "87Rb", "quadrupole_coupling_size_MHz": 9.4, "highest_NQR_line_MHz": 4.7}, "Li": {"Vzz_1e21_V_per_m2": 0.0}, "Sb": {"Vzz_1e21_V_per_m2": -0.37, "asymmetry": 0.0, "isotope": "121Sb", "quadrupole_coupling_size_MHz": 4.85, "highest_NQR_line_MHz": 1.45}, "Cl": {"Vzz_1e21_V_per_m2": 17.1, "asymmetry": 0.17, "Vzz_axis": "towards a neighbouring Sb", "isotope": "35Cl", "quadrupole_coupling_size_MHz": 33.9, "highest_NQR_line_MHz": 17.0}}}, "ground_state": {"method": "r²SCAN+rVV10", "program": "dft", "energy_above_hull_meV_per_atom": 79, "magnetic_order": "antiferromagnetic", "kind_of_order_is_decided_in_this_method": false}, "notes_on_the_results": {"notes": ["By Löwdin's projections, Cl's p orbital along the axis of Vzz holds 1.61 electrons, and the two across it 1.95 each on average. These counts move charge from anions to cations, so they compare only between sites with like neighbours, and to about 0.03 electron. In our tests such counts followed large changes of a gradient, but not always those of about 10%.", "At Li, Vzz is under 0.005 in size, and is counted as zero.", "The remaining notes are on the crystal's structure and ground state.", "The magnetic order is undecided, since the lowest states are too close to rank with confidence.", "The gap depends on the order: in r²SCAN+rVV10 and on the same k-points, another state, with a net moment of 1.0 μB per formula unit, has a gap that is 0.13 eV narrower.", "In r²SCAN+rVV10, a gap as narrow as this crystal's is often half the real one, or less.", "By the formula's charges, its Sb has a partly filled s shell, so in the real crystal those ions may split into two valences, and have no moments. In our tests the lowest forms of BaBiO₃, SrBiO₃ and BiO₂ had two Bi sites and no moments."]}, "run_times": {"this_property": ["r²SCAN+rVV10 single point with electric field gradients (18 atoms, 96 k-points, spin-polarised): 32 s on 16 vCPUs (Intel Xeon).", "r²SCAN+rVV10 single point (18 atoms, 96 k-points, spin-polarised): 30 s on 16 vCPUs (Intel Xeon).", "Together these used 17 vCPU-minutes."]}}